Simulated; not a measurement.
{"formula": "Mg4InGa2", "space_group": "R-3m", "property": "orbital make-up of the electronic states", "method": {"name": "r²SCAN, with Löwdin's projections of the states", "program": "our DFT code", "known_error": "In our tests on 61 crystals, our DFT code and VASP agreed within 0.05 eV on a centre and 1 point on a share nine times in ten, but another choice of orbitals often changes a share by 10 to 60% of itself, and typically moves a centre by 0.1 eV, or by 0.3 for an early metal's d and 0.7 for a metal's p."}, "notes": ["Our DFT code projects the states on free atoms' orbitals, made orthogonal by Löwdin's method, and our own script averages over energy, so counts and shares are approximate.", "A shell's centre is the mean energy of the middle 80% of its filled states, over all its element's atoms, and its marks are the means around their 10% and 90% points. Its count includes its share of the bonds, so a formally empty shell has one too.", "Energies are from the Fermi level, and states are counted down to −17 eV. A shell may have gaps between its marks, so its centre is a mean and needn't be a level. Weight in a distant band can pull a mark far out, and the centre too.", "Densities of states are of both spins, and are converged to about 5%, except beside narrow peaks and in dips. Those at the Fermi level are averaged over about 0.1 eV, so beside a steep edge they take in its tail.", "The rest of the states lies in shells that aren't named, such as most elements' outer s, or in no orbital, as between the atoms. Most metals' empty p shells aren't projected on, so their neighbours' counts and shares take in part of that weight.", "These states are calculated without spin–orbit coupling, which would split In 5p."], "structure": {"cell": {"a": 4.726, "c": 23.271}, "sites": [["Mg", "6c", 0, 0, 0.1301], ["Mg", "6c", 0, 0, 0.3855], ["In", "3a", 0, 0, 0], ["Ga", "6c", 0, 0, 0.2493]], "relaxed_in": "r²SCAN", "starting_structure": "a calculated one from the Alexandria database"}, "values": {"filled_shells": {"In 5s": {"electrons_per_atom": 1.6, "centre_eV": -5.21, "lower_mark_eV": -8.7, "upper_mark_eV": -0.7}, "In 5p": {"electrons_per_atom": 2.5, "centre_eV": -3.61, "lower_mark_eV": -7.5, "upper_mark_eV": -1.0}, "Ga 4s": {"electrons_per_atom": 1.6, "centre_eV": -6.22, "lower_mark_eV": -8.4, "upper_mark_eV": -2.2}, "Ga 4p": {"electrons_per_atom": 3.4, "centre_eV": -2.39, "lower_mark_eV": -5.5, "upper_mark_eV": -0.5}}, "states_at_the_fermi_level_per_eV_per_atom": 0.28, "mean_states_per_eV_per_atom_in_ranges_from_the_fermi_level": {"−1.5 to 0 eV": 0.37, "−0.3 to 0 eV": 0.32, "0 to 0.3 eV": 0.27, "0 to 1.5 eV": 0.35}, "shares_at_the_fermi_level_percent": {"Ga 4p": 61, "In 5s": 10, "In 5p": 8, "Ga 4s": 4, "the rest": 17}, "states_at_the_fermi_level_per_eV_per_atom_of_its_element": {"In 5s": 0.2, "In 5p": 0.16, "Ga 4s": 0.035, "Ga 4p": 0.6}}, "ground_state": {"method": "r²SCAN", "program": "our DFT code", "energy_above_hull_meV_per_atom": 79, "magnetic_order": "none"}, "notes_on_the_results": {"notes": ["Within 1.5 eV of the Fermi level the density of states, per eV and atom and averaged over about 0.1 eV, is highest (0.56) at +1.30 eV. Within 1.5 eV of the Fermi level it is lowest (0.26) at +0.25 eV."]}, "run_times": {"this_property": ["Our DFT code, r²SCAN single point with density of states (7 atoms, 9×9×9 k-mesh, 16×16×16 k-mesh for the density of states): 30 s on 16 vCPUs (Intel Xeon)."]}}